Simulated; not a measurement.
{"formula": "La2GaN3", "space_group": "C2/c", "property": "large polarons", "method": {"name": "r²SCAN, by Fröhlich's model and Feynman's solution of it, from the band masses, the Born charges and the vibrations at Γ", "program": "dft", "known_error": "In our tests on six simple semiconductors and halides, the electrons' coupling lay within 20% of the value that follows from measurements in five (listed by Devreese, arXiv:cond-mat/0004497) and was half of it in CuCl (whose measured phonon we took from memory), and holes, edges of d or f bands and compounds of Pb, Bi or Po weren't tested."}, "notes": ["Masses are in electron masses, at the polar phonons' energy from each band edge, and α is the Fröhlich coupling. The model leaves out short-range forces, which can trap a carrier whatever its α.", "Here k is in the reciprocal vectors of the cell that is given.", "The remaining notes are on the crystal's structure and ground state.", "The gap in r²SCAN is typically 20 to 30% too narrow, by our tests."], "structure": {"cell": {"a": 5.714, "b": 10.932, "c": 11.993, "beta": 93.48}, "sites": [["La", "8f", 0.2391, 0.1053, 0.4252], ["La", "8f", 0.2395, 0.2068, 0.8491], ["Ga", "8f", 0.2308, 0.4985, 0.3372], ["N", "4e", 0, 0.5982, 0.25], ["N", "4e", 0, 0.9926, 0.25], ["N", "8f", 0.1741, 0.3229, 0.3703], ["N", "8f", 0.2176, 0.1005, 0.0286]], "relaxed_in": "r²SCAN", "starting_structure": "a calculated one from the Materials Project"}, "values": {"electron_frohlich_coupling": 1.69, "electron_polaron_binding_meV": 99, "electron_polaron_mass_m_e": 1.6, "hole_frohlich_coupling": null, "hole_polaron_binding_meV": null, "hole_polaron_mass_m_e": null, "mean_longitudinal_polar_phonon_meV": 57}, "ground_state": {"method": "r²SCAN", "program": "dft", "energy_above_hull_meV_per_atom": 0, "magnetic_order": "none"}, "notes_on_the_results": {"notes": ["ε∞ is 7.66 and ε₀ is 37.9, and 1/ε∞ − 1/ε₀, as a mean over directions, is 0.104. The longitudinal polar modes that screen most lie between 27 and 80 meV.", "Electrons, at a point near k = (0.06, 1, −0.06): the conductivity mass is 1.1, and α uses ⟨√m⟩² = 1.1. Summed over the polar modes, α is 1.69, and with a mean phonon of 57 meV the length √(ħ/2mω) is 7.9 Å. The polaron is bound by 99.1 meV, and its mass is 1.6.", "Holes, at Γ: the conductivity mass is 1.1, and α uses ⟨√m⟩² = 1.2. Summed over the polar modes, α is 1.82, and with a mean phonon of 57 meV the length √(ħ/2mω) is 7.4 Å. The polaron is bound by 107 meV, and its mass is 1.8. With the band's anisotropy, the coupling adds to the polaron's mass, to first order, as α = 2.48 would in a round band. By direction and band, the masses run from about 0.37 to 6.3 or more, so one mass stands for them only roughly. None of these numbers for the holes counts as a value, since in r²SCAN another valley at a point near k = (0, 0.68, 0), or a flat stretch of the band, lies within 0.05 eV of their edge, and the model leaves that out.", "Each band within 0.12 eV of an edge is calculated out to 0.4 Å⁻¹ from it, and interpolated smoothly between the calculated directions. The conductivity mass is from the carriers' mean squared speed in those bands, by Boltzmann's weights. Their kT is set to two fifths of the phonons' energy, so that a parabolic band's current would be carried at that energy.", "For the coupling and the range of masses, a band is taken as a parabola in each direction, which understates α and the polaron's mass where it flattens further out. Where it doesn't reach the phonons' energy, the parabola is fitted where it comes nearest to that, and is rough. In the coupling, a split-off band counts by its Boltzmann factor at 300 K, or is left out if it's over 0.04 eV away and flat in some direction. A polaron's mass is the conductivity mass times the factor that Feynman's whole solution gives for the ellipsoid that best fits its band."]}, "run_times": {"this_property": ["r²SCAN DFPT Γ-point phonons, permittivity and Born charges with their ground state (24 atoms, 48 k-points, further k-points of its own for the field's response): 1.7 min on 16 vCPUs (AMD EPYC).", "r²SCAN single point with band energies, 2 runs (24 atoms, 30 k-points): 21 s (bands at 105 k-points) and 51 s (bands at 197 k-points) on 16 vCPUs (AMD EPYC).", "r²SCAN single point with band energies, 5 runs (24 atoms, 30 k-points): from 17 s (bands at 1 k-point) to 88 s (bands at 8 k-points) on 4 vCPUs, summing to 2.8 min.", "Together these used 58 vCPU-minutes."]}}